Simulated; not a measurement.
{"formula": "CsBiCr2O8", "space_group": "C2/m", "property": "spin–orbit splittings at the band edges", "method": {"name": "r²SCAN with spin–orbit coupling", "program": "dft", "known_error": "In our tests on 11 semiconductors with no atom heavier than tellurium, r²SCAN's split-off energies were typically 5% under the measured ones (in Carrier and Wei, arXiv:cond-mat/0403409), while its gaps are usually too narrow, and its spin splittings have had only one test against measurement (Sakano et al., arXiv:1205.3005)."}, "notes": ["The bands, and so the gap, were made self-consistent with spin–orbit coupling, with no atom moved.", "The crystal has an inversion, which with time reversal keeps every level twofold, so no band's spins are split.", "Coordinates of k are in the reciprocal axes of the conventional cell.", "The remaining notes are on the crystal's structure and ground state.", "The gap in r²SCAN is typically 20 to 30% too narrow, by our tests.", "With spin–orbit coupling a gap in r²SCAN is usually too narrow, so it needn't be nearer the real one than the gap without."], "structure": {"cell": {"a": 9.002, "b": 5.859, "c": 8.824, "beta": 97.38}, "sites": [["Cs", "2a", 0, 0, 0], ["Bi", "2c", 0, 0, 0.5], ["Cr", "4i", 0.3909, 0, 0.7034], ["O", "4i", 0.2581, 0, 0.5562], ["O", "4i", 0.3228, 0, 0.862], ["O", "8j", 0.0049, 0.2671, 0.3059]], "relaxed_in": "r²SCAN", "starting_structure": "a guess, made by putting other elements into another crystal's structure, and relaxing or resizing it with learned potentials"}, "values": {"r²SCAN_gap_without_the_coupling_eV": 1.98, "r²SCAN_gap_with_the_coupling_eV": 1.84, "valence_top_at": "Γ", "conduction_bottom_at": "zone-boundary point k = (1, 0, 0)", "valence_spin_splitting_meV": 0, "valence_spin_splitting_coefficient_α_eV_Å": 0, "conduction_spin_splitting_meV": 0, "conduction_spin_splitting_coefficient_α_eV_Å": 0}, "ground_state": {"method": "r²SCAN", "program": "dft", "energy_above_hull_meV_per_atom": 0, "magnetic_order": "none"}, "notes_on_the_results": {"notes": ["Without the coupling, neither edge is a threefold level that lies clear of the other bands, so no split-off energy is given."]}, "run_times": {"this_property": ["r²SCAN+SOC single point with band energies (12 atoms, 48 k-points, with a search for the band edges over many further k-points): 15 s on 16 vCPUs (Intel Xeon)."]}}